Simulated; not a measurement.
{"formula": "Hf3Ir2AuAl3", "space_group": "P-62m", "property": "Mössbauer parameters", "of": {"nucleus": "193Ir"}, "method": {"name": "r²SCAN", "program": "dft", "known_error": "These runs use's own PAW data, which differ from the ground state's."}, "notes": ["Spin–orbit coupling is left out, which can move the gradients at and beside Hf, Ir and Au. In our tests it moved some heavy elements' by next to nothing, and Bi's in Bi₂Se₃ by over half."], "structure": {"cell": {"a": 7.272, "c": 3.409}, "sites": [["Hf", "3f", 0.3996, 0, 0], ["Ir", "2d", "1/3", "2/3", 0.5], ["Au", "1a", 0, 0, 0], ["Al", "3g", 0.7266, 0, 0.5]], "relaxed_in": "r²SCAN", "starting_structure": "a calculated one from the Open Quantum Materials Database"}, "values": {"sites": {"Ir": {"isomer_shift_mm_per_s": 1.43, "quadrupole_splitting_mm_per_s": 6.83, "Vzz_1e21_V_per_m2": 44.3, "asymmetry": 0, "Vzz_axis": "along c"}}}, "ground_state": {"method": "r²SCAN", "program": "dft", "energy_above_hull_meV_per_atom": 38, "magnetic_order": "none"}, "notes_on_the_results": {"notes": ["The parameters are for atoms at rest. Velocities are for the γ ray of 73 keV. The splitting has the sign of eQVzz, for the ground level's tabulated quadrupole moment Q of +751 mb (Stone, IAEA, INDC(NDS)-0833, 2021).", "By Löwdin's projections in the DFT code, Ir's d orbitals hold 8.01 electrons, and dxy + dx²−y² − (dxz + dyz)/2 − dz² is +0.02, with z along the axis of Vzz. These counts move charge from anions to cations, so they compare only between sites with like neighbours, and to about 0.03 electron. A positive imbalance makes Vzz more positive, but uneven p orbitals, which aren't counted, often outweigh it.", "The isomer shift is against Ir metal, from the density at the nucleus by a straight line that is fitted to the measured shifts of 7 sites. So few sites make the known error itself unsure, and five of them are complex ions, which we calculated in salts of our own choice."]}, "run_times": {"this_property": ["r²SCAN single point with electric field gradients (9 atoms, 3,456 k-points): 3.0 min on 4 vCPUs (Intel Xeon).", "r²SCAN single point with electric field gradients on a coarser k-mesh as a check (9 atoms, 1,539 k-points): 41 s on 4 vCPUs (Intel Xeon).", "r²SCAN single point (9 atoms, 686 k-points): 31 s on 4 vCPUs (AMD EPYC).", "Together these used 17 vCPU-minutes."]}}